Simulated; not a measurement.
{"series": "Guests making the same hops into vacancies of amorphous MoN, in which only the guest changes", "guest": "Na", "host": "amorphous MoN", "what": "One Na atom on a site of Mo, hopping into a vacancy of that site's element beside it. A real glass needn't diffuse by vacancies, which can close up, above all when it's warm.", "method": "Plane-wave PAW DFT in our DFT code, in neutral cells at the host's own lattice, with a Gaussian smearing of 0.1 eV and no vibrational terms. r²SCAN relaxed the atoms to about 0.025 eV/Å, and ran climbing-image elastic bands to 0.06, at the one k-point (¼, ¼, ¼) and without the program's default test that a top has only one unstable direction. Its energies are single points with a search for lower electronic states, on a shifted 2×2×2 mesh, with a smooth cutoff centred on 510 eV, and are extrapolated to no smearing. PBEsol and RPBE have the same structures, scaled to the host's volume in that functional, with no relaxation or search of their own, so a very low barrier can come out negative. They start from r²SCAN's state, or for a foreign guest from V to Ni afresh, with a moment on it.", "search": "The learned potential PET-MAD-S 1.6 tried 24 random vacancies, each with up to three of its nearest like atoms. 24 stayed open at both ends of a hop with a barrier, and each took its easiest such hop. r²SCAN ran 12 of them for the host's own atom, and these are among those that it confirmed. So they aren't a fair sample of all its sites, and probably favour that atom over a guest. A guest starts from that atom's band. The potential also relaxed three bowed paths for it, and r²SCAN ran the lowest that went another way, if that was about as low. Other neighbours' hops, and the vacancy's way back round the guest, weren't tried.", "definitions": "The substitution energy is that of exchanging a host atom for the guest, with both elements as reservoirs. It and the binding count from any lower state to which the host relaxed once its atom was put back (host_settled_by_eV). A vacancy's formation energy is against its own element too. The binding is positive where the guest makes the vacancy cheaper to form. The barrier is the path's top over its start. The activation over the host's own atom is the guest's barrier, less that atom's on the same hop and less the binding. An element's reference is its crystal, relaxed in each functional: body-centred cubic Na; body-centred cubic Mo. A rate is (kT/h) exp(−barrier/kT), with that prefactor assumed, for a guest that is already at the start. It ignores the hop back, and so is no rate of diffusion. Neighbours lie within 0.45 Å of the sum of the two covalent radii. Charges and volumes are Bader's, and are null where the program warned of unstable basins at or beside the guest, and for Be, whose charges proved erratic. Moments are Hirshfeld's, and in a host that is otherwise no magnet a small one on the cell alone may be an artefact. atoms_near lists those within 3.6 Å of the guest, by their x, y and z from it in Å. band is at the one k-point, and gives each image's distance of the guest from its start in Å, and its energy in eV. Of the other bands, an unfinished one was usually stopped as too high, so its top is no saddle, and one to no well ends under 0.05 eV below its top. band's_warnings are the program's own codes. estimated_change_at_a_relaxed_volume_eV comes from the pressures and the bulk modulus, and isn't included in any value.", "lab_check": "This sort of host hasn't been checked. In metallic glasses, changes between guests in the main method's mean activation over the host's own atom missed those in measured activation energies of diffusion by 105% of their size.", "known_errors": "Sites differ, and one guest's barriers in one host scatter by a median 60% of their mean. A missed path leaves a barrier too high. Twice as many bowed paths from another seed moved 48 barriers by a mean of 0.000 eV (0.0% of their mean size). Going from the one k-point to the mesh moved 1309 barriers of voids and vacancies by a mean of 0.05 eV (5% of their mean size), and a 3×3×3 mesh then moved 16 voids' barriers by a mean of 0.02 eV (1% of their mean size). VASP's r²SCAN, on the same structures, differed from 23 barriers by a mean of 0.005 eV (0.5% of their mean size). The test of a top's order left 13 voids' barriers unchanged, 12 of them in metallic glasses. Three more, in trial cells of nitrides, gave no comparison, as the repeat found a lower start. No larger cell was tried.", "the_host": {"cells": "3 periodic cells with no surface, chosen from four or five for a low energy and no strong Bragg peak, though so small a cell can be partly ordered or demixed. Learned potentials quenched them from the melt (NEP89, under 1 GPa, at about 400 K/ps; PET-MAD-S 1.6 at about 200 K/ps), with springs to keep hot anions from pairing. The learned PET-MAD-S 1.6 annealed each briefly and kept whichever of 430 or more local disturbances, swaps of unlike atoms among them, lowered it, and r²SCAN relaxed it to about zero stress. Such a glass can still settle further, and a deposited film can be more porous, less pure or crystalline.", "atoms_in_a_cell": {"Mo": 56, "N": 56}, "in_r²SCAN_without_spin": {"density_g_cm3": 7.95, "one_cell's_rough_bulk_modulus_GPa": 240, "states_at_the_Fermi_level_per_eV_and_atom": 0.39, "mean_Bader_charges_e": {"Mo": 1.4, "N": -1.4}}}, "over_the_hops": {"on_Mo_sites": {"substitution_energy_eV": {"count": 4, "mean": {"r²SCAN": 1.01, "PBEsol": 1.43, "RPBE": 1.19}, "r²SCAN's_range": [0.32, 1.81], "r²SCAN's_standard_error": 0.31, "methods'_agreement_beyond_0.05_eV": {"on_each_member's_sign": {"agree": 4, "disagree": 0}, "on_each_pair's_order": {"agree": 6, "disagree": 0}}}, "activation_over_the_host's_own_atom_eV": {"count": 1, "mean": {"r²SCAN": -1.93, "PBEsol": -1.96, "RPBE": -2.07}, "methods'_agreement_beyond_0.05_eV": {"on_each_member's_sign": {"agree": 1, "disagree": 0}}}}}, "hops": [{"hop": 1, "cell": 1, "between_sites_of": "Mo", "no_binding": "Beside the vacancy the guest led to an arrangement that is lower for the host's own atom too, and that gain would count as binding.", "doubts": ["Some of these results are doubtful; see the notes after them."], "substitution_energy_eV": {"r²SCAN": 1.81, "PBEsol": 2.21, "RPBE": 2.05}, "barrier_of_the_host's_own_atom_eV": {"r²SCAN": 0.97, "PBEsol": 1.08, "RPBE": 1.12}, "vacancy's_formation_energy_with_no_guest_eV": {"PBEsol": 2.92, "RPBE": 2.32}, "in_r²SCAN": {"with_no_vacancy": {"distance_from_the_site_Å": 0.1, "neighbours": {"Mo": {"count": 12, "shortest_Å": 2.79, "mean_Å": 3.08}, "N": {"count": 4, "shortest_Å": 2.13, "mean_Å": 2.24}}, "charge_e": 0.79, "volume_Å³": 6.2, "moment_μB": 0.0}, "at_the_start": {"neighbours": {"Mo": {"count": 11, "shortest_Å": 2.74, "mean_Å": 3.12}, "N": {"count": 4, "shortest_Å": 2.19, "mean_Å": 2.27}}, "charge_e": 0.8, "volume_Å³": 6.7, "moment_μB": 0.0, "cell's_moment_μB": 0.3}, "at_the_top": {"neighbours": {"Mo": {"count": 11, "shortest_Å": 2.69, "mean_Å": 3.11}, "N": {"count": 5, "shortest_Å": 2.19, "mean_Å": 2.39}}, "charge_e": 0.8, "volume_Å³": 6.7, "moment_μB": 0.0, "cell's_moment_μB": 0.2}, "moving_most_across_the_top": "Mo, 5.2 Å from the guest", "at_the_end": {"neighbours": {"Mo": {"count": 10, "shortest_Å": 2.96, "mean_Å": 3.12}, "N": {"count": 4, "shortest_Å": 2.14, "mean_Å": 2.28}}, "charge_e": 0.81, "volume_Å³": 6.9, "moment_μB": 0.0}, "jump_Å": 2.46, "neighbours_left_behind": 9, "other_atoms_that_moved_over_1_Å": ["Mo 1.2"], "band": [[0.0, 0.0], [0.1, 0.0], [0.1], [0.1, 0.25], [0.1, -0.09], [0.1, -0.23], [0.7, -0.03], [1.3, 0.05], [2.1, -0.34], [2.3, -0.4], [2.5, -0.48]], "moved_with_spin": false, "rise_in_the_cell's_pressure_from_start_to_top_GPa": 0.05, "estimated_change_at_a_relaxed_volume_eV": {"barrier": 0.0}}, "notes_on_the_results": {"doubts": ["The motion across the top is chiefly that of other atoms, so the barrier of the hopping atom's own step may differ."]}}, {"hop": 2, "cell": 1, "between_sites_of": "Mo", "doubts": ["Some of these results are doubtful; see the notes after them."], "substitution_energy_eV": {"r²SCAN": 1.05, "PBEsol": 1.51, "RPBE": 1.24}, "activation_over_the_host's_own_atom_eV": {"r²SCAN": -1.93, "PBEsol": -1.96, "RPBE": -2.07}, "barrier_of_the_host's_own_atom_eV": {"r²SCAN": 1.17, "PBEsol": 1.1, "RPBE": 1.17}, "vacancy's_formation_energy_with_no_guest_eV": {"r²SCAN": 1.93, "PBEsol": 2.22, "RPBE": 1.52}, "in_r²SCAN": {"with_no_vacancy": {"distance_from_the_site_Å": 0.2, "neighbours": {"Mo": {"count": 9, "shortest_Å": 2.81, "mean_Å": 3.09}, "N": {"count": 6, "shortest_Å": 2.16, "mean_Å": 2.26}}, "charge_e": 0.82, "volume_Å³": 6.1, "moment_μB": 0.0}, "at_the_start": {"neighbours": {"Mo": {"count": 7, "shortest_Å": 2.97, "mean_Å": 3.16}, "N": {"count": 6, "shortest_Å": 2.22, "mean_Å": 2.38}}, "charge_e": 0.85, "volume_Å³": 7.1, "moment_μB": 0.0, "atoms_near": "N 1.79 1.31 -0.22; N -1.80 0.68 1.21; N -1.36 -1.68 -0.78; N 1.25 -1.70 0.96; N -0.53 1.09 -2.14; N 1.73 -1.14 -1.72; Mo -2.65 -1.14 0.69; Mo 2.82 -1.06 -0.04; Mo 0.22 -2.46 -1.87; Mo -1.32 2.41 1.49; Mo 0.96 2.42 -1.74; N 0.41 1.99 2.50; Mo 1.43 2.83 1.02; Mo 1.10 -0.02 -3.31"}, "at_the_top": {"neighbours": {"Mo": {"count": 7, "shortest_Å": 2.99, "mean_Å": 3.24}, "N": {"count": 5, "shortest_Å": 2.16, "mean_Å": 2.39}}, "charge_e": 0.85, "volume_Å³": 7.7, "moment_μB": 0.0, "atoms_near": "N 1.21 -1.79 0.15; N -2.04 0.77 0.36; N 1.65 1.26 -0.98; N 0.21 1.96 1.65; N -1.45 -1.63 -1.60; Mo -1.52 2.50 0.62; Mo -2.79 -1.09 -0.18; Mo 2.70 -1.08 -0.90; Mo 1.22 2.88 0.18; N 1.61 -1.15 -2.56; N -0.70 1.06 -2.99; N 0.82 -0.91 3.02; N -2.48 -1.74 1.58; Mo 2.01 -2.04 1.89; Mo 0.74 2.37 -2.45"}, "moving_most_across_the_top": "the guest", "at_the_end": {"neighbours": {"Mo": {"count": 7, "shortest_Å": 2.95, "mean_Å": 3.17}, "N": {"count": 6, "shortest_Å": 2.18, "mean_Å": 2.45}}, "charge_e": 0.85, "volume_Å³": 7.3, "moment_μB": 0.0}, "jump_Å": 1.65, "neighbours_left_behind": 6, "other_atoms_that_moved_over_1_Å": [], "band": [[0.0, 0.0], [0.2, 0.02], [0.4, 0.08], [0.8, 0.15], [0.8, 0.15], [1.1, 0.12], [1.4, 0.06], [1.6, 0.02], [1.6, 0.05], [1.6, 0.09], [1.6, 0.08]], "band's_warnings": ["neb_end_point"], "moved_with_spin": false, "rise_in_the_cell's_pressure_from_start_to_top_GPa": 0.13, "estimated_change_at_a_relaxed_volume_eV": {"barrier": 0.0}}, "notes_on_the_results": {"doubts": ["The end lies under 0.05 eV below the top, on the band or in the single points, so the guest may fall straight back."]}}, {"hop": 3, "cell": 2, "between_sites_of": "Mo", "no_barrier": "From both sites the guest relaxed to within 1 Å of one place, so it makes no hop between them.", "substitution_energy_eV": {"r²SCAN": 0.32, "PBEsol": 0.71, "RPBE": 0.54}, "barrier_of_the_host's_own_atom_eV": {"r²SCAN": 1.79, "PBEsol": 1.87, "RPBE": 1.65}, "vacancy's_formation_energy_with_no_guest_eV": {"r²SCAN": 1.06, "PBEsol": 1.34, "RPBE": 0.83}, "in_r²SCAN": {"with_no_vacancy": {"distance_from_the_site_Å": 0.2, "neighbours": {"Mo": {"count": 10, "shortest_Å": 2.73, "mean_Å": 3.1}, "N": {"count": 4, "shortest_Å": 2.18, "mean_Å": 2.35}}, "charge_e": 0.8, "volume_Å³": 6.9, "moment_μB": 0.0}, "at_the_start": {"neighbours": {"Mo": {"count": 11, "shortest_Å": 2.93, "mean_Å": 3.28}, "N": {"count": 5, "shortest_Å": 2.34, "mean_Å": 2.48}}, "charge_e": 0.84, "volume_Å³": 7.8, "moment_μB": 0.0}}}, {"hop": 4, "cell": 3, "between_sites_of": "Mo", "no_barrier": "The guest hardly rests at its start, as its path rises by under 0.05 eV, on the band or in the single points.", "no_binding": "The guest's places with and without the vacancy are 1.3 Å apart, so the difference between two sites might count as binding.", "doubts": ["At the start, the guest lies over 1 Å from its place in the hop of the host's own atom."], "substitution_energy_eV": {"r²SCAN": 0.87, "PBEsol": 1.28, "RPBE": 0.94}, "barrier_of_the_host's_own_atom_eV": {"r²SCAN": 1.16, "PBEsol": 1.19, "RPBE": 1.07}, "vacancy's_formation_energy_with_no_guest_eV": {"PBEsol": 1.6, "RPBE": 0.71}, "in_r²SCAN": {"with_no_vacancy": {"distance_from_the_site_Å": 0.7, "neighbours": {"Mo": {"count": 11, "shortest_Å": 2.84, "mean_Å": 3.17}, "N": {"count": 5, "shortest_Å": 2.21, "mean_Å": 2.39}}, "charge_e": 0.82, "volume_Å³": 7.0, "moment_μB": 0.0}, "at_the_start": {"neighbours": {"Mo": {"count": 9, "shortest_Å": 3.04, "mean_Å": 3.26}, "N": {"count": 6, "shortest_Å": 2.22, "mean_Å": 2.43}}, "charge_e": 0.86, "volume_Å³": 7.5, "moment_μB": 0.0, "atoms_near": "N -0.06 -0.13 2.22; N 0.60 -1.73 -1.44; N -2.04 -0.89 -0.86; N 0.46 2.25 1.00; N -0.68 1.13 -2.15; N 2.30 0.56 -1.15; Mo -1.06 -1.16 -2.60; Mo -0.86 2.93 -0.67; Mo 1.34 1.10 2.64; Mo 2.30 2.22 0.14; Mo 0.87 -3.09 -0.05; Mo -2.59 1.14 -1.64; Mo 1.12 1.88 -2.46; N -2.80 0.36 1.76; N 3.00 0.66 1.55; Mo 2.17 -0.80 -2.63; Mo -3.39 -1.00 0.31"}}}], "run_times": ["r²SCAN relaxations and elastic bands in our DFT code, for a hop into a vacancy, 8 runs (111 atoms): 18 to 88 s each on one H100.", "searches for lower electronic states, and single points in r²SCAN, PBEsol and RPBE, in our DFT code, 6 runs (111 to 112 atoms): 28 to 104 s each on one H200.", "a search for paths on the learned potential PET-MAD-S 1.6, 4 runs (111 atoms): 89 to 724 s each on 4 vCPUs (AMD EPYC).", "searches for lower electronic states, and single points in r²SCAN, PBEsol and RPBE, in our DFT code, 10 runs (111 to 112 atoms): 29 to 118 s each on one H100.", "r²SCAN relaxations in our DFT code, of a guest on the host's site, 4 runs (112 atoms): 117 to 566 s each on 8 vCPUs (AMD EPYC, Intel Xeon).", "r²SCAN relaxation of an element's crystal in our DFT code, 2 runs (1 atoms): 8 to 9 s each on 8 vCPUs (AMD EPYC).", "PBEsol relaxation of an element's crystal in our DFT code, 2 runs (1 atoms): 6 to 7 s each on 8 vCPUs (AMD EPYC).", "RPBE relaxation of an element's crystal in our DFT code, 2 runs (1 atoms): 6 to 7 s each on 8 vCPUs (AMD EPYC)."]}